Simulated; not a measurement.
{"material": "amorphous SiO₂/largely crystalline HfO₂ with an oxide layer of 75% Mo and 25% In", "family": "dipole layers between amorphous silica and largely crystalline hafnia", "design": {"dopant": "Mo", "codopant": "In", "share": 25}, "added_cations_1e14_per_cm2": {"In": 1.81, "Mo": 5.44}, "method": "Learned potentials made this structure. NEP89 quenched the two films, and PET-MAD relaxed them, and then, with every mass set to 25 u, melted the middle of the stack at 5000 K, held it at 3200 K for 4.5 ps, cooled it to 1400 K in 9 ps and then to 100 K, and relaxed it. r²SCAN at 500 eV (PAW, Γ point, dipole correction) then relaxed it for up to 12 steps, towards 0.12 eV/Å. Atoms tagged 0 stayed where the potentials put them, and those tagged 2 moved as one body. The undoped stacks' and crystalline oxides' values were calculated beforehand in the DFT code, with the same PAW files. A threshold shift is the vacuum step of a blank, which is the same stack with a layer of HfO₂, less this stack's.", "check_against_measurements": "This method missed its check: for six elements, differences between mean shifts were 0.32 V off, where 0.25 was allowed and predicting no change gives 0.44. That supports a large change's direction, and not its size. The other quantities are unchecked. No measured shift was compared for In. No measured shift was compared for Mo.", "limits": "There is no silicon channel, gate metal or fixed charge, and the layer was put at the interface by hand. The potentials have no explicit long-range electrostatics. PET-MAD's energies favour large dipoles more than r²SCAN's do, so it probably exaggerates differences between layers. The slab's free faces can set its gap. The melt's height is fixed by an assumed volume for each oxide, which the added thickness mostly repeats.", "note": "This is one small glass. Its step scatters from glass to glass by 0.6 to 1.2 V, depending on the layer, so only the mean of many is a prediction. A state's shares are as the DFT code divides it among the atoms, and another division would give other shares.", "zero_of_the_shifts": "The blank only adds HfO₂ to HfO₂, which should shift nothing, yet its vacuum step lies 0.26 ± 0.05 V from that of the stack with no layer, for an unknown cause. So the zero of these shifts is unsure by about that much, and those from the blank were mostly more negative than the measured ones.", "threshold_shift_of_all_cells_V": {"mean": -0.289, "standard_error": 0.073, "cells": 125, "mean_from_the_stack_with_no_layer": -0.028}, "r2SCAN": {"vacuum_step_hafnia_less_silica_eV": -1.675, "slab_gap_eV": 2.691, "highest_filled_state_shares": {"Si": 0.0, "O": 0.95, "Hf": 0.04, "Mo": 0.0, "In": 0.0}, "lowest_empty_state_shares": {"Si": 0.0, "O": 0.38, "Hf": 0.04, "Mo": 0.58, "In": 0.0}, "threshold_shift_V": -0.242, "largest_force_left_eV_per_angstrom": 0.115, "dopants": {"In": {"effective_coordination_number": 4.84, "oxygen_bond_angstrom": 2.117, "share_of_its_oxygens_on_Si": 0.0, "share_of_its_oxygens_on_Hf": 0.7}, "Mo": {"effective_coordination_number": 4.16, "oxygen_bond_angstrom": 1.805, "share_of_its_oxygens_on_Si": 0.08, "share_of_its_oxygens_on_Hf": 0.58}}, "Si_O_Si_bridges": 47, "oxygens_on_one_Si": 2, "O_O_bonds": 0}, "structure_from_the_learned_potentials": {"cell_angstrom": [10.5, 10.5, 30.0], "elements": "Si Si O O Si O Si O O O O O Si O O O Si O O O O Si O O Si O O O O O Si O O O O O O Si O O Si O O O Si O O O O O O Si O Si O O O Si O Si Si O Si Si Si Si Si O Si O Si O O O O Hf O Hf O O Hf O O Hf Hf Hf O Hf Hf O Hf O O O O O O O O Hf Hf O O O Hf Hf O Hf O O O O O Hf O O Hf Hf O O O Hf O O O O O Hf O O O Hf Hf O O O O Hf Hf Hf O O O O Mo O O O Mo Mo O O In O O O O Mo In O O O O O O O Mo O O O Mo O O", "tags": "11101100101010010100111100111001100011101110011100100000011110100000011022212222111112112111122221212221221222112112221111211121112221221121212111111111111111111111111111111", "positions_angstrom": [[9.731, 7.518, 11.414], [9.914, 4.631, 11.095], [9.498, 7.627, 9.804], [8.092, 8.083, 7.531], [0.206, 2.885, 8.841], [2.879, 6.228, 16.461], [3.524, 4.917, 7.556], [3.116, 3.634, 6.612], [1.619, 9.808, 9.947], [4.098, 6.416, 5.065], [4.12, 3.187, 11.122], [0.769, 2.7, 5.635], [1.227, 9.94, 11.518], [2.774, 8.664, 6.035], [2.64, 6.227, 7.198], [7.63, 1.39, 9.475], [5.498, 5.743, 5.697], [0.209, 4.295, 9.691], [1.29, 6.825, 5.109], [4.812, 10.078, 5.629], [3.791, 8.369, 10.212], [4.438, 4.571, 10.333], [10.395, 6.055, 11.712], [3.735, 0.538, 10.523], [6.309, 0.128, 5.823], [5.06, 5.32, 7.203], [5.475, 8.027, 12.206], [4.278, 5.899, 11.184], [3.39, 4.595, 9.106], [6.863, 2.955, 7.266], [2.055, 2.389, 6.592], [5.172, 2.019, 9.022], [2.524, 9.715, 12.468], [10.346, 6.828, 7.45], [1.585, 2.335, 8.15], [8.13, 5.674, 8.544], [6.124, 9.15, 15.645], [7.338, 0.713, 10.931], [5.991, 1.389, 11.506], [6.619, 6.899, 5.641], [9.996, 1.801, 11.493], [10.208, 1.782, 9.888], [6.77, 6.978, 10.26], [3.594, 10.123, 8.064], [2.75, 7.057, 5.804], [8.299, 4.783, 10.929], [5.98, 4.519, 9.803], [7.124, 9.61, 10.817], [6.418, 1.572, 5.064], [9.166, 7.465, 5.209], [8.582, 1.115, 11.871], [3.431, 10.082, 6.457], [10.021, 4.987, 5.698], [7.791, 7.989, 5.923], [2.642, 0.963, 6.094], [6.151, 4.342, 5.089], [6.517, 0.387, 7.408], [4.05, 7.451, 11.575], [0.225, 8.699, 11.906], [3.23, 9.79, 9.624], [4.727, 1.788, 10.577], [9.66, 3.036, 7.619], [7.26, 5.474, 9.894], [9.029, 7.041, 8.37], [10.364, 6.546, 5.839], [6.956, 3.012, 5.633], [6.589, 1.735, 8.293], [8.534, 3.008, 5.236], [9.867, 3.431, 6.044], [10.136, 3.324, 12.041], [6.894, 8.115, 11.414], [7.341, 9.453, 5.37], [5.999, 7.474, 24.93], [8.391, 9.223, 22.923], [3.191, 0.473, 24.878], [5.673, 7.679, 19.659], [5.67, 2.224, 23.119], [9.808, 0.47, 23.408], [5.998, 0.474, 24.931], [3.142, 9.225, 22.921], [3.372, 5.625, 20.408], [1.61, 6.322, 19.574], [9.66, 7.277, 21.337], [8.664, 2.394, 20.826], [7.784, 5.852, 17.317], [7.142, 9.223, 24.508], [9.991, 6.469, 17.219], [5.876, 3.619, 19.656], [4.557, 7.474, 23.404], [8.298, 7.732, 12.179], [3.01, 2.261, 20.816], [3.944, 0.337, 21.154], [4.558, 0.812, 14.406], [5.67, 5.723, 23.118], [3.141, 2.225, 22.921], [0.749, 0.47, 24.934], [3.141, 5.727, 22.921], [4.41, 3.977, 21.251], [8.439, 3.974, 24.882], [8.036, 5.841, 20.9], [1.894, 5.721, 24.509], [5.998, 3.975, 24.932], [0.419, 9.222, 23.121], [4.357, 7.289, 21.224], [7.144, 5.723, 24.509], [1.894, 2.221, 24.508], [3.526, 8.672, 14.926], [7.143, 2.222, 24.509], [0.749, 3.972, 24.936], [3.19, 3.973, 24.877], [9.261, 0.522, 21.335], [1.144, 4.04, 17.708], [8.391, 2.225, 22.924], [7.176, 9.67, 17.385], [5.568, 0.606, 17.108], [3.191, 7.474, 24.88], [9.806, 7.471, 23.409], [4.558, 3.974, 23.404], [4.679, 2.039, 19.55], [2.971, 9.255, 19.33], [1.923, 3.976, 20.521], [2.138, 9.707, 21.081], [0.419, 5.721, 23.122], [1.091, 9.864, 14.519], [2.437, 1.616, 18.678], [7.298, 7.804, 20.841], [0.418, 2.222, 23.124], [0.343, 4.741, 19.48], [9.72, 2.76, 19.03], [9.772, 4.117, 21.238], [0.75, 7.471, 24.933], [1.895, 9.22, 24.508], [9.807, 3.971, 23.409], [6.293, 5.712, 19.719], [8.44, 7.474, 24.883], [8.44, 0.472, 24.881], [7.328, 2.058, 19.343], [8.952, 9.092, 20.754], [4.558, 0.475, 23.406], [4.244, 0.264, 18.72], [5.669, 9.224, 23.118], [1.466, 0.996, 21.097], [8.391, 5.726, 22.924], [0.906, 8.557, 16.915], [4.641, 10.202, 15.658], [5.841, 9.58, 19.037], [0.62, 7.318, 14.526], [5.85, 5.959, 16.548], [4.266, 5.234, 16.968], [8.358, 2.658, 17.685], [7.233, 3.862, 21.142], [8.007, 1.192, 16.813], [10.468, 9.942, 18.055], [4.088, 4.444, 18.709], [8.907, 5.466, 19.13], [0.086, 1.262, 17.066], [3.299, 10.187, 16.952], [1.527, 2.326, 17.274], [2.329, 7.672, 18.003], [8.361, 6.661, 15.404], [8.568, 9.854, 18.895], [2.336, 2.245, 15.818], [9.001, 9.111, 16.285], [4.251, 3.869, 15.986], [2.844, 7.312, 12.642], [0.405, 9.206, 19.992], [2.061, 8.595, 13.937], [7.184, 7.661, 17.971], [8.966, 3.898, 16.613], [6.89, 3.919, 17.82], [9.853, 7.557, 15.831], [0.646, 0.838, 12.04], [4.102, 6.851, 18.697]]}, "structure_after_r2SCAN": {"cell_angstrom": [10.5, 10.5, 30.0], "elements": "Si Si O O Si O Si O O O O O Si O O O Si O O O O Si O O Si O O O O O Si O O O O O O Si O O Si O O O Si O O O O O O Si O Si O O O Si O Si Si O Si Si Si Si Si O Si O Si O O O O Hf O Hf O O Hf O O Hf Hf Hf O Hf Hf O Hf O O O O O O O O Hf Hf O O O Hf Hf O Hf O O O O O Hf O O Hf Hf O O O Hf O O O O O Hf O O O Hf Hf O O O O Hf Hf Hf O O O O Mo O O O Mo Mo O O In O O O O Mo In O O O O O O O Mo O O O Mo O O", "tags": "11101100101010010100111100111001100011101110011100100000011110100000011022212222111112112111122221212221221222112112221111211121112221221121212111111111111111111111111111111", "positions_angstrom": [[9.811, 7.496, 11.412], [9.938, 4.598, 11.104], [9.54, 7.608, 9.804], [8.092, 8.083, 7.531], [0.204, 2.864, 8.841], [4.079, 6.259, 16.92], [3.524, 4.917, 7.556], [3.116, 3.634, 6.612], [1.685, 9.768, 10.055], [4.098, 6.416, 5.065], [4.154, 3.21, 11.138], [0.769, 2.7, 5.635], [1.299, 9.888, 11.633], [2.774, 8.664, 6.035], [2.64, 6.227, 7.198], [7.651, 1.417, 9.463], [5.498, 5.743, 5.697], [0.214, 4.27, 9.694], [1.29, 6.825, 5.109], [4.812, 10.078, 5.629], [3.891, 8.416, 10.256], [4.451, 4.596, 10.34], [10.437, 6.019, 11.714], [3.745, 0.577, 10.528], [6.309, 0.128, 5.823], [5.06, 5.32, 7.203], [5.615, 8.04, 12.217], [4.292, 5.926, 11.197], [3.4, 4.615, 9.115], [6.863, 2.955, 7.266], [2.055, 2.389, 6.592], [5.18, 2.035, 9.024], [2.61, 9.801, 12.606], [10.346, 6.828, 7.45], [1.585, 2.335, 8.15], [8.13, 5.674, 8.544], [7.186, 8.902, 16.076], [7.375, 0.723, 10.912], [6.019, 1.38, 11.49], [6.619, 6.899, 5.641], [10.041, 1.763, 11.509], [10.258, 1.748, 9.904], [6.824, 6.982, 10.259], [3.594, 10.123, 8.064], [2.75, 7.057, 5.804], [8.324, 4.766, 10.933], [5.99, 4.536, 9.816], [7.194, 9.618, 10.772], [6.418, 1.572, 5.064], [9.166, 7.465, 5.209], [8.609, 1.106, 11.867], [3.431, 10.082, 6.457], [10.021, 4.987, 5.698], [7.791, 7.989, 5.923], [2.642, 0.963, 6.094], [6.151, 4.342, 5.089], [6.517, 0.387, 7.408], [4.19, 7.487, 11.595], [0.319, 8.634, 11.951], [3.268, 9.809, 9.644], [4.753, 1.812, 10.58], [9.66, 3.036, 7.619], [7.286, 5.467, 9.902], [9.029, 7.041, 8.37], [10.364, 6.546, 5.839], [6.956, 3.012, 5.633], [6.589, 1.735, 8.293], [8.534, 3.008, 5.236], [9.867, 3.431, 6.044], [10.17, 3.292, 12.05], [7.005, 8.13, 11.388], [7.341, 9.453, 5.37], [7.14, 7.422, 25.466], [9.532, 9.171, 23.459], [4.332, 0.421, 25.414], [6.832, 7.595, 20.171], [6.811, 2.172, 23.655], [10.949, 0.418, 23.944], [7.139, 0.422, 25.467], [4.282, 9.172, 23.457], [4.517, 5.568, 20.894], [2.783, 6.261, 20.008], [10.816, 7.22, 21.87], [9.845, 2.348, 21.364], [8.925, 5.725, 17.834], [8.283, 9.171, 25.044], [11.08, 6.36, 17.688], [7.043, 3.52, 20.195], [5.698, 7.422, 23.94], [8.383, 7.742, 12.169], [4.204, 2.2, 21.344], [5.098, 0.315, 21.772], [5.816, 0.703, 14.953], [6.811, 5.671, 23.654], [4.282, 2.173, 23.457], [1.89, 0.418, 25.47], [4.282, 5.675, 23.458], [5.562, 3.903, 21.778], [9.58, 3.922, 25.418], [9.196, 5.765, 21.433], [3.035, 5.669, 25.045], [7.139, 3.923, 25.468], [1.56, 9.17, 23.657], [5.494, 7.225, 21.739], [8.284, 5.671, 25.045], [3.035, 2.169, 25.045], [4.336, 8.907, 14.912], [8.284, 2.17, 25.045], [1.89, 3.92, 25.473], [4.33, 3.921, 25.413], [10.424, 0.464, 21.861], [2.31, 3.969, 18.175], [9.532, 2.172, 23.46], [8.246, 9.548, 17.856], [6.605, 0.387, 17.481], [4.332, 7.422, 25.416], [10.947, 7.419, 23.945], [5.698, 3.922, 23.94], [5.808, 1.939, 20.012], [4.131, 9.235, 19.867], [3.08, 3.905, 20.996], [3.294, 9.675, 21.601], [1.56, 5.669, 23.658], [1.693, 9.869, 14.958], [3.608, 1.483, 18.956], [8.45, 7.735, 21.358], [1.559, 2.17, 23.66], [1.512, 4.69, 19.971], [10.887, 2.742, 19.591], [10.926, 4.101, 21.772], [1.891, 7.419, 25.47], [3.036, 9.168, 25.044], [10.947, 3.919, 23.946], [7.436, 5.621, 20.275], [9.581, 7.422, 25.419], [9.581, 0.42, 25.417], [8.518, 1.941, 19.892], [10.091, 9.028, 21.291], [5.699, 0.423, 23.942], [5.386, 0.174, 19.098], [6.81, 9.172, 23.654], [2.638, 0.97, 21.499], [9.532, 5.673, 23.46], [1.945, 8.478, 17.435], [5.696, 9.887, 15.983], [6.963, 9.506, 19.547], [1.618, 7.311, 14.956], [6.98, 5.712, 17.038], [5.352, 5.151, 17.499], [9.544, 2.512, 18.224], [8.396, 3.784, 21.674], [9.03, 1.08, 17.372], [11.54, 9.856, 18.594], [5.258, 4.387, 19.257], [10.06, 5.429, 19.656], [1.051, 1.238, 17.685], [4.473, 9.693, 17.413], [2.579, 2.248, 17.694], [3.549, 7.726, 18.418], [9.431, 6.592, 15.911], [9.642, 9.685, 19.404], [3.213, 2.052, 16.16], [10.039, 9.031, 16.796], [5.147, 3.732, 16.611], [3.102, 7.434, 12.788], [1.548, 9.159, 20.532], [2.707, 8.76, 14.17], [8.244, 7.528, 18.448], [10.068, 3.764, 17.115], [8.093, 3.808, 18.406], [10.911, 7.493, 16.335], [0.659, 0.786, 12.104], [5.258, 6.788, 19.186]]}, "run_times": ["melt and quench of 2 cells with the learned potential PET-MAD, 64 runs (173 atoms): 3,303 to 6,552 s each on 4 vCPUs (AMD EPYC).", "r²SCAN relaxation, 128 runs (173 atoms): 122 to 1,024 s each on 16 vCPUs (AMD EPYC, Intel Xeon).", "HSE06 single point, 3 runs (173 atoms): 577 to 1,211 s each on 16 vCPUs (AMD EPYC, Intel Xeon)."]}